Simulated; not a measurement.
{"material": "amorphous Sc₀.₉Al₀.₁O₁.₅ on Ge", "family": "amorphous insulators on silicon, germanium and other cubic channels", "design": {"channel": "Ge", "host": "Sc", "guest": "Al", "share": 0.1, "nitrogen": 0}, "what": "band alignment of amorphous Sc₀.₉Al₀.₁O₁.₅ and Ge(001), as the mean of 10 stacks", "method": "A stack is periodic, with two abrupt interfaces on Ge(001), and has no native oxide, interlayer or hydrogen. No fixed charge is added. The insulator has just enough extra anions to take the electrons of the faces' cut bonds. The insulator was melted and quenched between the faces by the learned potential PET-MAD, with every mass set to 25 u, under restraints that keep the channel whole, its back bonds free of anions, the anions apart and the film unpolarised. Then r²SCAN relaxed it for up to about eight steps at one k-point, with the channel's inner planes held, and lined up the two sides by the potentials at their atoms. The insulator's edges are medians over 6 cells of the glass alone, which PET-MAD quenched and r²SCAN relaxed. They are from PBE0 with 1/ε∞ of exact exchange, in one snapshot of PET-MAD's zero-point and 300 K vibrations. The channel's edges are HSE06's at r²SCAN's lattice, with the valence edge raised as spin–orbit coupling raises r²SCAN's. The code is our DFT code, but for the channel's lattice and spin–orbit shift and the glass's ε∞, which are VASP's. VASP is version 6.6.1, in our patched build r9 for the channel, and our patched build r10 for the permittivity. Stacks and cells of the glass are tested by their structures, with limits of our own, and those that fail are left out of the means. A stack fails if no chain of bonds leads through its insulator, if it holds a molecule of N₂, or if it partly crystallised. A cell of the glass fails for either of the last two reasons, and also counts as partly crystallised if neighbouring cations' bond-order vectors q₆ overlap by over 0.5 on average. One with a bond between two anions is also run in r²SCAN on 2×2×2 k-points, and fails unless it has a gap of at least 0.5 eV there. Any that fail several tests are counted under only one. The method's own check against measurements was made without these tests. PET-MAD gives forces in two ways, as the gradient of its energy and by a quicker direct prediction, which needn't agree with it. The glass alone was quenched with the gradient. The stacks, and the glasses in the method's own check against measurements, were quenched with the direct forces. On average, the middles of the stacks' films are 90% as dense as the glass. In 2 of the 10 stacks that count, the potential bends inside the channel as if that had lost electrons to the film. The optical permittivity is from r²SCAN in VASP.", "check_against_measurements": {"summary": "This method failed its check, against internal photoemission from one group on 12 channels and photoemission from seven groups on silicon. Between channels, a change in the insulator's conduction edge over the channel's valence edge was 0.68 eV off (root mean square), where 0.5 was allowed and predicting no change gives 0.70. A change of insulator was 0.69 eV off for electrons, against 0.64, and 0.87 for holes, against 0.92. Without silica, both were about twice as far off as predicting no change. Against internal photoemission, the conduction edges of insulators other than silica lay 0.5 eV too low on silicon, on average, and 0.5 eV too high on germanium. Barriers for holes were 0.7 eV too high on average, and Al₂O₃'s and HfO₂'s on silicon 0.9 to 2.3 eV too high. Nine of the alloy channels weren't compared, SiGe among them. The channel's gap, which the barrier for electrons subtracts, is unchecked, as are the density, the permittivity and the bonds.", "properties": {}}, "caveats": ["The potential feels no long-range field, and it sets where the ions near the interface end up, and so the interface's dipole. Melting eight pairs again in r²SCAN moved their mean barriers by up to 0.7 eV, and the standard errors leave that out.", "A stack has a gap if r²SCAN gives it over 0.3 eV at its one k-point. The others are averaged in, and the mean is unsound if they are the majority.", "By our own rule, a cell is partly crystallised if its cations' strongest Bragg peak is over half a perfect crystal's. Glassy ones have 0.15 to 0.4 of it, and some lie between.", "The hybrid's gaps of these glasses can miss those of real films by about 2 eV either way. Silica's is 9.9 eV against a measured 8.9 (Afanas'ev and Stesmans, 2000)."], "percent_of_stacks_with_a_gap": 100.0, "channel_gap_ev": 0.618, "values": {"electron_barrier_ev": 2.7, "hole_barrier_ev": 2.583, "insulator_gap_ev": 5.901, "density_g_cm3": 3.614, "optical_permittivity": 4.056}, "standard_errors_of_sampling": {"electron_barrier_ev": 0.157, "hole_barrier_ev": 0.153, "insulator_gap_ev": 0.087, "density_g_cm3": 0.031, "optical_permittivity": 0.038}, "standard_deviation_between_stacks_ev": 0.458, "with_the_glass_edges_from": {"r2scan": {"electron_barrier_ev": 1.997, "hole_barrier_ev": 1.742}, "hse06": {"electron_barrier_ev": 2.502, "hole_barrier_ev": 2.424}, "dielectric_dependent_pbe0_at_rest": {"electron_barrier_ev": 2.865, "hole_barrier_ev": 2.782}}, "tests_of_the_structures": {"stacks": {"calculated": 10, "passed": 10}, "cells_of_the_glass": {"calculated": 6, "passed": 6}}, "definitions": "The barrier for holes is the channel's valence edge less the insulator's, and that for electrons is the insulator's conduction edge less the channel's. By our own rule, the glass's valence edge passes over one filled level for every 20 anions, which in oxides usually puts it 0.2 to 0.7 eV under the highest, and with nitrogen can put it further. Its conduction edge passes over up to as many empty levels that are spread over fewer than ten atoms.", "run_times": ["r²SCAN and HSE06 on the channel's crystal in our DFT code (8 atoms): 44 s on 16 vCPUs (Intel Xeon).", "melt and quench of the insulator on the channel with PET-MAD, 10 runs (234 atoms): 548 to 1,696 s each on 16 vCPUs (AMD EPYC, Intel Xeon).", "r²SCAN relaxation of the stack in our DFT code, 10 runs (234 atoms): 271 to 875 s each on 16 vCPUs (AMD EPYC, Intel Xeon).", "melt, quench and vibrations of the glass with PET-MAD, on its energy's gradient, 6 runs (105 atoms): 2,249 to 2,988 s each on 4 vCPUs (Intel Xeon).", "r²SCAN relaxation of the glass in our DFT code, 6 runs (105 atoms): 82 to 464 s each on 16 vCPUs (AMD EPYC, Intel Xeon).", "levels of the glass in our DFT code, once with HSE06 and twice with dielectric-dependent PBE0, 6 runs (105 atoms): 220 to 344 s each on 16 vCPUs (AMD EPYC)."]}